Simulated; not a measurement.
{"step": "Si–Si + H₂O → Si–OH + H–Si", "site": "a vacancy of O", "place": "5.1 Å into the amorphous SiO₂ from interface 1, β-Ga₂O₃(-201) under amorphous SiO₂", "stack": "amorphous SiO₂ on β-Ga₂O₃(-201)", "series": ["the reactions of one O vacancy (at O195, a vacancy of O) in a stack of amorphous SiO₂ on β-Ga₂O₃(-201), by the reagent", "the step Si–Si + H₂O → Si–OH + H–Si, at the O vacancy of amorphous SiO₂ in a stack of amorphous SiO₂ on β-Ga₂O₃(-201), by its depth at interface 1, β-Ga₂O₃(-201) under amorphous SiO₂"], "model": "The clean cell has 249 atoms and is 10.6 × 10.6 Å in the plane. It repeats 14 Å of β-Ga₂O₃ and 13 Å of amorphous SiO₂, with no vacuum. The periodic stack has 14 Å of β-Ga₂O₃(-201), at its own lattice, and 13 Å of amorphous SiO₂, with two abrupt interfaces and no hydrogen. The glass was melted and quenched between the crystal's faces, with springs to keep the crystal whole, on the learned potential NEP89, and then annealed on the learned potential PET-MAD, while a restraint kept the layers from polarising along the normal. This one was chosen from 8 that r²SCAN relaxed, by their energies, gaps, built-in fields and odd coordinations. r²SCAN aged it by keeping whichever of 210 local disturbances lowered it, and relaxed its atoms and its period. In r²SCAN its highest filled orbital is a tail state, mostly on one O atom. It is one model of many possible local structures. In HSE06 the clean stack has filled states on O up to 0.4 eV over the crystal's valence edge, which can take a hole from a defect.", "method": "Plane-wave PAW DFT in our DFT code, with waves that fade out about a cutoff of 510 eV and end at 561, the one k-point (¼, ¼, ¼) and 0.01 eV of Gaussian smearing. A model of springs sketched routes for this step, with its possible partners and the sides from which they meet. A learned potential followed those, and proposed 4 routes. The meta-GGA r²SCAN took a single point at each one's top, and relaxed the ends of each, with all atoms free in a fixed lattice. It ran a climbing-image nudged elastic band of five inner images on 2 of them, and the one with about the lowest top is given, with a preference for the named bonds and for low ends. The screened hybrid HSE06 then relaxed that route's ends and band again. The values in the double range-separated hybrid HISS are single points on HSE06's structures. The values in r²SCAN+rVV10 and the GGA RPBE are single points on r²SCAN's structures. The periodic images of each stage's fitted dipole are removed by this study's own model of layered dielectrics. Every functional's start, top and end were solved with a search for lower electronic states. This is one step at one site of one model, and another mechanism can be lower. The energies have no vibrations, tunnelling or temperature.", "known_errors": "Against 10 measured activation energies of H₂'s reaction with dangling bonds and of the H's loss, with zero-point terms, HSE06 was 0.35 eV off on average (16% of their size). That missed our marks, but beat predicting no change between like cases. The others' mean misses were: HISS 0.36 eV (17%), r²SCAN 0.39 eV (18%). At the Si and Ge of a channel, its barriers counted from H₂ in the gas were on average 0.33 eV too low (21%), and its energies to free an H atom 0.48 eV too high (18%). Some of the measured barriers count from H₂ dissolved in the oxide, which could move that first error by 0.1 eV (6%) either way. Those are all in Si, SiGe, SiC or SiO₂, and no other material's, passivant's or step's energy was checked. In 162 cases drawn at random, a wider search from another seed found a top over 0.1 eV lower in r²SCAN for 11, by up to 1.05 eV (65% of its barrier). In 124 cases, VASP's r²SCAN barrier on the same structures differed by 0.01 eV on average (0.9%). A site alone was relaxed once from the clean stack's structure, with no search for lower forms. ", "notes": ["In HSE06 and r²SCAN the program warned that an end may lie above its minimum, which would make the barrier from it too low.", "In r²SCAN the path dips at least 0.07 eV under its end on that side of the top, so the barrier from that dip is higher."], "conventions": "The reaction energy is the end's less the start's. Each is this route's own local minimum, with the reactants or the products side by side, and their lowest form can lie well under it. Atoms keep their numbers in the clean stack, but for added ones and the site's own H, which follow those, and z runs across the layers. Each near atom is given in one periodic image, so a bond may cross the cell's edge. An IAO charge is an atom's charge in our DFT code's intrinsic atomic orbitals.", "bonds_in_HSE06": {"broken": ["Si155–Si162", "O250–H252"], "formed": ["Si155–O250", "Si162–H252"]}, "barrier_eV": {"HSE06": 1.22, "HISS": 1.44, "r²SCAN": 1.24, "r²SCAN+rVV10": 1.25, "RPBE": 0.91}, "reverse_barrier_eV": {"HSE06": 2.53, "HISS": 2.85, "r²SCAN": 2.6, "r²SCAN+rVV10": 2.6, "RPBE": 2.07}, "reaction_energy_eV": {"HSE06": -1.3, "HISS": -1.41, "r²SCAN": -1.36, "r²SCAN+rVV10": -1.34, "RPBE": -1.16}, "eV over the neutral site alone and H₂O in the gas": {"start": {"HSE06": 0.45, "HISS": 0.36, "r²SCAN": 0.18, "r²SCAN+rVV10": -0.04, "RPBE": 0.92}, "top": {"HSE06": 1.67, "HISS": 1.81, "r²SCAN": 1.42, "r²SCAN+rVV10": 1.21, "RPBE": 1.83}, "end": {"HSE06": -0.86, "HISS": -1.05, "r²SCAN": -1.18, "r²SCAN+rVV10": -1.38, "RPBE": -0.24}}, "agreement_of_the_functionals": {"spread_of_the_barrier": "0.53 eV, or 43% of HSE06's barrier", "all_give_the_reaction_energy_one_sign": true}, "paths": {"HSE06": {"distance_along_it_angstrom": [0.0, 1.77, 4.02, 5.61, 7.43, 8.87, 9.74], "uncorrected_energy_eV": [0.0, 0.19, 1.23, -0.97, -1.19, -1.19, -1.3], "lengths_angstrom": {"Si155–Si162": [2.44, 2.42, 2.95, 3.7, 3.69, 3.68, 3.65], "Si155–O250": [3.05, 2.55, 1.79, 1.62, 1.61, 1.61, 1.61], "Si162–H252": [3.47, 3.32, 2.05, 1.43, 1.43, 1.43, 1.44], "O250–H252": [0.96, 0.96, 1.02, 1.95, 2.13, 2.09, 2.26]}}, "r²SCAN": {"distance_along_it_angstrom": [0.0, 1.74, 3.77, 5.54, 7.99, 9.26, 10.5], "uncorrected_energy_eV": [0.0, 0.24, 1.25, -1.02, -1.31, -1.42, -1.36], "lengths_angstrom": {"Si155–Si162": [2.44, 2.45, 2.93, 3.72, 3.67, 3.66, 3.65], "Si155–O250": [3.07, 2.51, 1.81, 1.63, 1.61, 1.61, 1.61], "Si162–H252": [3.48, 3.23, 2.03, 1.43, 1.44, 1.44, 1.44], "O250–H252": [0.96, 0.96, 1.04, 1.99, 2.22, 2.2, 2.29]}}}, "hydrogen's_vibrations_in_r²SCAN": {"moving_atoms_with_all_others_held": ["H252"], "harmonic_modes_per_cm": {"start": [576, 1168, 3644], "top": [309, 848, 2468], "end": [926, 1039, 2403]}, "note": "The top's unstable mode needs atoms that are held here, so it isn't among these, and the top's zero-point term keeps a mode too many.", "zero_point_energy_to_add_eV": {"barrier": {"H": -0.109, "D": -0.077}, "reverse_barrier": {"H": -0.046, "D": -0.032}, "reaction_energy": {"H": -0.063, "D": -0.045}}}, "rates": {"about": "Estimates as (kT/h) exp(−barrier/kT), with any zero-point term above, and with no entropy or tunnelling. They are for atoms that already lie as at that end, so the supply of a reactant isn't in them. A barrier under 0.15 eV has none, nor has a path with no top between its ends, or an end that is held or that lies over a dip. The isotope ratio is from the harmonic partition functions of the modes above. An error of 0.1 eV is a factor of 18 at 125 °C, and of 6 at 400 °C.", "forward at 125 °C": {"log10_per_second": {"HSE06": -1.1, "HISS": -3.9, "r²SCAN": -1.4, "r²SCAN+rVV10": -1.5, "RPBE": 2.8}, "spread_in_decades": 6.7, "rate_over_that_with_D_for_every_moving_H": 2.3}, "forward at 400 °C": {"log10_per_second": {"HSE06": 4.8, "HISS": 3.2, "r²SCAN": 4.7, "r²SCAN+rVV10": 4.6, "RPBE": 7.1}, "spread_in_decades": 3.9, "rate_over_that_with_D_for_every_moving_H": 1.5}, "reverse at 125 °C": {"log10_per_second": {"HSE06": -18.5, "HISS": -22.6, "r²SCAN": -19.4, "r²SCAN+rVV10": -19.4, "RPBE": -12.7}, "spread_in_decades": 9.9, "rate_over_that_with_D_for_every_moving_H": 1.2}, "reverse at 400 °C": {"log10_per_second": {"HSE06": -5.5, "HISS": -7.8, "r²SCAN": -6.0, "r²SCAN+rVV10": -6.0, "RPBE": -2.0}, "spread_in_decades": 5.8, "rate_over_that_with_D_for_every_moving_H": 1.1}}, "electrons_in_HSE06": {"gap of β-Ga₂O₃, eV": 4.19, "start": {"iao_charges": {"O250": -0.76, "H251": 0.39, "H252": 0.38, "Si162": 1.34, "Si155": 1.43}, "localised orbitals over the valence edge of β-Ga₂O₃": [{"eV": -0.27, "spin": "both", "filling": 1.0, "largest_shares": {"O250": 0.28, "O226": 0.05}}, {"eV": 0.33, "spin": "both", "filling": 1.0, "largest_shares": {"Si162": 0.21, "Si155": 0.19, "O250": 0.13, "O187": 0.08}}]}, "top": {"iao_charges": {"O250": -0.66, "H251": 0.41, "H252": 0.32, "Si162": 1.07, "Si155": 1.71}, "localised orbitals over the valence edge of β-Ga₂O₃": [{"eV": 2.07, "spin": "both", "filling": 1.0, "largest_shares": {"Si162": 0.32, "H252": 0.2, "O209": 0.08, "O187": 0.07}}]}, "end": {"iao_charges": {"O250": -0.84, "H251": 0.41, "H252": -0.19, "Si162": 1.53, "Si155": 1.84}, "localised orbitals over the valence edge of β-Ga₂O₃": [{"eV": -0.36, "spin": "both", "filling": 1.0, "largest_shares": {"H252": 0.2, "O250": 0.18, "O209": 0.07, "O187": 0.05}}]}}, "ends_in_HSE06": {"start": [{"atom": "O250", "bonds_angstrom": {"H251": 0.959, "H252": 0.961}, "bond_angles_degrees": [104.9]}, {"atom": "H251", "bonds_angstrom": {"O250": 0.959}}, {"atom": "H252", "bonds_angstrom": {"O250": 0.961}}, {"atom": "Si162", "bonds_angstrom": {"O192": 1.616, "O187": 1.63, "O209": 1.655, "Si155": 2.438}, "bond_angles_degrees": [101.4, 101.6, 102.3, 104.2, 105.0, 138.8]}, {"atom": "Si155", "bonds_angstrom": {"O201": 1.612, "O234": 1.631, "O197": 1.648, "Si162": 2.438}, "bond_angles_degrees": [97.9, 102.0, 103.6, 108.9, 109.6, 133.5]}], "end": [{"atom": "O250", "bonds_angstrom": {"H251": 0.955, "Si155": 1.609}, "bond_angles_degrees": [123.0]}, {"atom": "H251", "bonds_angstrom": {"O250": 0.955}}, {"atom": "H252", "bonds_angstrom": {"Si162": 1.442}}, {"atom": "Si162", "bonds_angstrom": {"H252": 1.442, "O192": 1.602, "O187": 1.613, "O209": 1.638}, "bond_angles_degrees": [106.2, 107.8, 109.8, 110.1, 111.1, 112.0]}, {"atom": "Si155", "bonds_angstrom": {"O201": 1.599, "O250": 1.609, "O234": 1.621, "O197": 1.632}, "bond_angles_degrees": [98.4, 99.4, 105.5, 107.2, 123.0, 125.5]}]}, "near_atoms_in_HSE06_angstrom": {"start": {"H252": [-0.01, -0.95, 1.44], "O250": [0.39, -0.09, 1.55], "H251": [-0.12, 0.34, 2.25], "Si162": [-0.64, 0.13, -1.79], "Si155": [1.62, 0.76, -1.11], "O226": [-2.27, 0.1, 1.4], "O231": [-1.29, -2.19, 0.49], "Si154": [-2.45, -1.08, 0.32], "O209": [-2.04, -0.41, -1.1], "O248": [-1.49, 2.3, -0.08], "O234": [1.56, 2.38, -1.03], "Si183": [-2.17, 1.72, 1.27], "O192": [-0.37, -0.9, -3.0], "O201": [2.53, 0.39, 0.16], "O197": [2.4, 0.32, -2.5], "O187": [-1.15, 1.5, -2.52], "O221": [0.77, -3.13, -0.89], "O249": [-1.2, 2.24, 2.45], "Si170": [-0.76, -3.43, -0.41], "Si164": [-1.49, 2.81, -1.63], "O229": [2.73, 0.4, 2.91], "O216": [0.61, -1.1, 4.08], "Si179": [3.47, 0.65, 1.45], "O191": [2.36, -2.1, 2.49], "O230": [-0.38, -3.25, 2.8], "Si159": [1.29, 3.64, -2.0], "Si151": [2.16, -0.96, 3.59], "Si156": [3.25, -0.64, -3.49], "Si181": [-1.28, -1.33, -4.26], "Si176": [-0.35, -2.44, 4.2], "O228": [2.09, 3.3, -3.37], "O219": [4.13, -1.58, -2.55], "O227": [-1.74, -0.07, -5.16]}, "top, those over 0.1 Å from the start": {"H252": [0.0, 0.0, 0.0], "O250": [0.91, -0.03, 0.46], "H251": [1.04, 0.25, 1.38], "Si162": [-0.87, 0.13, -1.86], "Si155": [1.85, 0.74, -0.86], "O226": [-2.02, 0.13, 1.23], "O231": [-1.35, -2.17, 0.3], "Si154": [-2.49, -1.03, 0.18], "O209": [-2.38, -0.42, -1.31], "O248": [-1.45, 2.37, -0.14], "O234": [1.53, 2.32, -0.93], "Si183": [-2.05, 1.75, 1.23], "O192": [-0.49, -0.91, -3.05], "O201": [3.16, 0.65, 0.1], "O197": [2.31, 0.14, -2.3], "O187": [-1.35, 1.51, -2.63], "O249": [-1.08, 2.29, 2.39], "O229": [2.51, 0.48, 2.77], "O216": [0.52, -1.01, 3.93], "Si179": [3.69, 0.75, 1.62], "O191": [2.41, -2.07, 2.61], "O230": [-0.44, -3.19, 2.73], "Si159": [1.32, 3.55, -1.96], "Si156": [3.21, -0.71, -3.37], "Si176": [-0.4, -2.37, 4.12], "O228": [2.17, 3.15, -3.28], "O227": [-1.79, -0.15, -5.23]}, "end, those over 0.1 Å from the start": {"H252": [-0.47, 0.27, -0.71], "O250": [1.51, -0.72, -1.16], "H251": [1.13, -1.09, -0.37], "Si162": [-1.36, 0.11, -1.83], "Si155": [2.18, 0.74, -1.21], "O226": [-2.11, 0.1, 1.25], "O231": [-1.3, -2.12, 0.2], "Si154": [-2.57, -1.11, 0.28], "O209": [-2.75, -0.51, -1.22], "O248": [-1.44, 2.4, -0.1], "O234": [1.31, 2.1, -1.35], "Si183": [-2.06, 1.73, 1.24], "O192": [-0.7, -0.86, -2.92], "O201": [2.85, 1.01, 0.22], "O197": [2.98, 0.59, -2.62], "O187": [-1.65, 1.53, -2.55], "O221": [0.78, -3.32, -0.88], "Si170": [-0.8, -3.48, -0.5], "Si164": [-1.61, 2.87, -1.64], "O216": [0.55, -1.04, 3.98], "Si179": [3.62, 0.78, 1.6], "O230": [-0.48, -3.19, 2.74], "Si159": [1.21, 3.52, -2.12], "Si156": [3.5, -0.67, -3.52], "Si176": [-0.41, -2.37, 4.14], "O219": [4.19, -1.68, -2.48], "O227": [-1.74, -0.14, -5.23]}}, "other_routes_in_r²SCAN": ["Its top lies 0.09 eV under the given one's, and in it Si155–O250 doesn't change as named."], "run_times": ["r²SCAN relaxation in our DFT code (249 atoms): 51 s on 16 vCPUs (AMD EPYC).", "r²SCAN single point with a search for lower states in our DFT code, 5 runs (248 to 251 atoms): 101 to 425 s each on 16 vCPUs (AMD EPYC, Intel Xeon, Intel Xeon 6975P-C, Intel Xeon Platinum 8488C).", "sketches of the reaction's routes from a model of springs: 3 s on 2 vCPUs (AMD EPYC).", "searches for saddles and their ends with a learned potential, and not DFT (251 atoms): 58 s on one shared H100.", "r²SCAN single point in our DFT code, 4 runs (251 atoms): 51 to 135 s each on 16 vCPUs (AMD EPYC, AMD EPYC 9755).", "r²SCAN relaxation of a reaction's end in our DFT code, 9 runs (248 to 251 atoms): 83 to 516 s each on 16 vCPUs (AMD EPYC, AMD EPYC 9755, Intel Xeon, Intel Xeon 6975P-C).", "r²SCAN elastic band in our DFT code, 2 runs (251 atoms): 1,787 to 2,514 s each on 16 vCPUs (Intel Xeon 6975P-C, Intel Xeon Platinum 8488C).", "HSE06 relaxation in our DFT code (249 atoms): 293 s on 16 vCPUs (AMD EPYC).", "HSE06 single point with a search for lower states in our DFT code (249 atoms): 37 s on one H200.", "HSE06 relaxation of a reaction's end in our DFT code, 2 runs (251 atoms): 455 to 1,099 s each on 16 vCPUs (Intel Xeon).", "HSE06 elastic band in our DFT code (251 atoms): 3,832 s on 32 vCPUs (AMD EPYC).", "HSE06 single point with a search for lower states in our DFT code, 3 runs (251 atoms): 37 s each on one H100.", "HSE06 relaxation of a reaction's end in our DFT code (248 atoms): 15 s on one H100.", "HSE06 single point with a search for lower states in our DFT code (248 atoms): 913 s on 32 vCPUs (Intel Xeon).", "HISS single point with a search for lower states in our DFT code, 4 runs (249 to 251 atoms): 51 to 61 s each on one H100.", "HISS single point with a search for lower states in our DFT code (248 atoms): 656 s on 32 vCPUs (AMD EPYC).", "RPBE single point with a search for lower states in our DFT code, 5 runs (248 to 251 atoms): 108 to 225 s each on 16 vCPUs (AMD EPYC, Intel Xeon, Intel Xeon 6975P-C).", "r²SCAN+rVV10 single point with a search for lower states in our DFT code, 5 runs (248 to 251 atoms): 119 to 203 s each on 16 vCPUs (AMD EPYC, Intel Xeon, Intel Xeon 6975P-C).", "r²SCAN displacements of hydrogen in our DFT code, 3 runs (251 atoms): 187 to 199 s each on 16 vCPUs (AMD EPYC, Intel Xeon)."]}